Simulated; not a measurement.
{"formula": "YbCd6", "space_group": "I23", "property": "sound speeds, the Debye temperature, and rough estimates of the thermal conductivity", "method": {"name": "Christoffel's equation for sound, starting from the crystal as relaxed in r²SCAN+D4", "program": "dft", "in_general": "The elastic constants, from strained cells in the ground state's own method, give the speeds and the Debye temperature. Cahill's model gives the conductivity of a glass, and Slack's formula a rough one for the crystal, with no scattering calculated and the anharmonicity guessed from Poisson's ratio. In our test on 51 measured crystals, with r²SCAN's elastic constants, Slack's was typically off by a factor of 2.6, either way. The ground state's own program gives the stresses. Our own scripts fit the elastic constants to them, and apply the published formulas.", "caveats": ["In the real crystal, the Cd₄ tetrahedron at the centre of each cluster takes several orientations at random. Here they all have the same idealised one, with corners on the threefold axes."]}, "caution": "Some of these results are doubtful; see the notes after them.", "structure": {"cell": {"a": 15.52}, "sites": [["Yb", "24f", -0.0018, 0.1878, 0.3005], ["Cd", "24f", -0.0003, 0.239, 0.0928], ["Cd", "8c", 0.4342, 0.4342, 0.4342], ["Cd", "24f", 0.2002, 0.117, 0.3396], ["Cd", "8c", 0.1575, 0.1575, 0.1575], ["Cd", "24f", -0.0013, 0.404, 0.3444], ["Cd", "12d", 0.4067, 0, 0], ["Cd", "8c", 0.8289, 0.8289, 0.8289], ["Cd", "24f", 0.7993, 0.8839, 0.6551], ["Cd", "12e", 0.1883, 0, 0.5]], "relaxed_in": "r²SCAN+D4", "starting_structure": "one of 1971 from the Crystallography Open Database, in which we moved one misplaced Cd site"}, "values": {"longitudinal_sound_speed_of_a_polycrystal_in_km/s": null, "shear_sound_speed_of_a_polycrystal_in_km/s": null, "Debye_mean_of_the_sound_speeds_in_km/s": null, "highest_sound_speed_in_any_direction_in_km/s": null, "lowest_sound_speed_in_any_direction_in_km/s": null, "acoustic_impedance_of_a_polycrystal_in_MRayl": null, "Debye_temperature_from_the_elastic_constants_in_K": null, "least_lattice_thermal_conductivity_at_300_K_by_Cahill's_model_in_W/(m_K)": null, "lattice_thermal_conductivity_at_300_K_by_Slack's_formula_in_W/(m_K)": null}, "notes_on_the_results": {"notes": ["Sound, from the elastic constants by the DFT code's r²SCAN+D4: there are no speeds to give.", "Stiffness: a strain of about 2% moves atoms by up to 0.73 Å, too far for the stresses to be taken as linear in it, so there are no reliable elastic constants. The crystal is very soft along that motion, or unstable. Atoms of the site Cd2 move furthest, one of them roughly along [110], under the strain ε₃ = −2%, ε₆ = +3%.", "A linear fit to the stresses all the same gives, in GPa, C₁₁ = 104, C₁₂ = 38.1, C₄₄ = 19.9 (atoms relaxed under strains of about 2%). Hill's mean of those gives a bulk modulus of 60.0 GPa and a shear modulus of 24.3 GPa. These numbers may be far off, and don't count as results."]}, "run_times": {"this_calculation": ["r²SCAN+D4 relaxation in a fixed cell for the elastic constants, 2 runs (84 atoms, 4×4×4 k-mesh): 4.2 h (10 steps) and 8.2 h (9 steps) on 32 vCPUs.", "r²SCAN+D4 relaxation in a fixed cell for the elastic constants (84 atoms, 4×4×4 k-mesh, 4 steps): 24 min on 16 vCPUs (AMD EPYC).", "Together these used 404 vCPU-hours."]}}